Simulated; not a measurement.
{"formula": "Rb2CdPuS4", "space_group": "P2/m", "property": "effective masses", "method": {"name": "r²SCAN+rVV10 without spin–orbit coupling or phonons, as the bare bands' conductivity masses, averaged over each edge's carriers at 300 K", "program": "The DFT code and BoltzTraP2 26.3.1", "known_error": "We have no test on magnets or on bands as narrow as its electrons', whose masses depend strongly on the functional, and whose real carriers often hop as small polarons."}, "notes": ["A carrier's mass is the harmonic mean over directions.", "The distance to the next band is the least at one k-point, among the states within 0.1 eV of the edge.", "A density-of-states mass is that of one band with both spins which would hold as many carriers.", "The moments are held in their order, which a real crystal may have lost at 300 K. Another order, even of nearly the same energy, can halve or double a heavy mass.", "Values are capped at 50 mₑ. A heavier mass is only rough, and the interpolation's noise can make it far too light.", "In reality an actinide's 5f bands are much changed by spin–orbit coupling and by correlation, which are left out, so the figures for any edge that is made of them are only a rough guide.", "Coordinates of k are in the reciprocal axes of the conventional cell.", "The remaining notes are on the crystal's structure and ground state.", "A partly filled 5f shell has several states in r²SCAN, and a calculation can end in one that is up to 0.1 eV per atom above the lowest, with another gap and another ranking of the magnetic orders.", "r²SCAN puts the filled 5f levels of plutonium too high and the empty ones too low, so the real gap may be much wider than r²SCAN's.", "r²SCAN+rVV10 can choose the wrong magnetic order, or give one to a crystal that really has none."], "caution": "Some of these results are doubtful; see the notes after them.", "structure": {"cell": {"a": 6.853, "b": 4.077, "c": 7.982, "beta": 108}, "sites": [["Rb", "1a", 0, 0, 0], ["Rb", "1e", 0.5, 0.5, 0], ["Cd", "1f", 0, 0.5, 0.5], ["Pu", "1g", 0.5, 0, 0.5], ["S", "2m", 0.2366, 0, 0.6896], ["S", "2n", 0.2789, 0.5, 0.3044]], "relaxed_in": "r²SCAN+rVV10", "starting_structure": "a calculated one from the Alexandria database"}, "values": {"electron_mass_mₑ": 4.5, "electron_masses_by_direction_mₑ": {"along b": 3.0, "at 11° from a": 3.7, "at 11° from the normal to the ab plane": 16}, "electron_density_of_states_mass_mₑ": 3.8, "effective_density_of_conduction_states_at_300_K_per_cm3": 1.8e+20, "conduction_bottom_at": "zone-boundary point k = (0, 0.5, 0.5)", "distance_to_the_next_conduction_band_of_its_spin_eV": 0.02, "distance_to_the_conduction_bottom_of_the_other_spin_eV": 1.3, "hole_mass_mₑ": 0.98, "hole_masses_by_direction_mₑ": {"along b": 0.37, "along a": 2.9, "normal to the ab plane": "over 50"}, "hole_density_of_states_mass_mₑ": 1.9, "effective_density_of_valence_states_at_300_K_per_cm3": 6.7e+19, "valence_top_at": "zone-boundary point k = (0.5, 0, 0)", "distance_to_the_next_valence_band_of_its_spin_eV": 0.14, "distance_to_the_valence_top_of_the_other_spin_eV": 0.35}, "ground_state": {"method": "r²SCAN+rVV10", "program": "dft", "energy_above_hull_meV_per_atom": 26, "magnetic_order": "ferromagnetic", "kind_of_order_is_decided_in_this_method": false}, "notes_on_the_results": {"notes": ["Holes, whose edge lies at the zone-boundary point k = (0.5, 0, 0): 0.37 mₑ along b, 2.89 along a and 150 normal to the ab plane, with a harmonic mean of 0.98. Their density-of-states mass, that of one band with both spins which would hold as many carriers as all their valleys do, is 1.93 mₑ. At the edge's own wavevector, the next band of its spin lies 0.39 eV lower. Among the states within 0.1 eV of the edge, that vertical distance falls to about 0.14 eV. The other spin's edge lies about 0.35 eV lower.", "The gap of these bands, 0.58 eV, is well under HSE06's, 1.37, so their edges may be other states than the real ones, or have other shapes.", "The remaining notes are on the crystal's structure and ground state.", "The ground state's moments on plutonium are the spins alone, without the orbital moments that spin–orbit coupling brings. The real moments on plutonium, and their order, may be quite different, or they may vanish.", "The magnetic order is undecided, since the lowest states are too close to rank with confidence."]}, "run_times": {"this_property": ["r²SCAN+rVV10 single point with band energies, 6 runs (8 atoms, 200 k-points, spin-polarised): from 37 s (bands at 74 k-points) to 71 s (bands at 320 k-points) on 16 vCPUs (Intel Xeon), summing to 5.3 min.", "BoltzTraP2, band interpolation and Boltzmann transport (8 atoms, 9 bands, 616 irreducible k-points): 34 s on 4 vCPUs (AMD EPYC).", "Together these used 88 vCPU-minutes."]}}